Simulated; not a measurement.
{"formula": "CdMoTeO6", "space_group": "P-42_1m", "property": "effective masses", "method": {"name": "r²SCAN+rVV10 without spin–orbit coupling or phonons, as the bare bands' conductivity masses, averaged over each edge's carriers at 300 K", "program": "The DFT code and BoltzTraP2 26.3.1", "known_error": "We have no test on bands as narrow as its holes', whose masses depend strongly on the functional, and whose real carriers often hop as small polarons, while in our tests the electrons' masses of 12 semiconductors were 8% off HSE06's."}, "notes": ["A carrier's mass is the harmonic mean over directions.", "The distance to the next band is the least at one k-point, among the states within 0.1 eV of the edge.", "Spin–orbit coupling on its heavy atoms can change the masses markedly.", "Coordinates of k are in the reciprocal axes of the conventional cell.", "The remaining notes are on the crystal's structure and ground state.", "In a wide-gap oxide of Ti, V, Nb, Ta, Mo or W, the gap in r²SCAN+rVV10 is typically 0 to 15% below the measured edge of absorption, by our tests."], "caution": "Some of these results are doubtful; see the notes after them.", "values": {"electron_mass_mₑ": 1.6, "electron_masses_by_direction_mₑ": {"in the ab plane": 1.1, "along c": 16}, "electron_density_of_states_mass_mₑ": 5.5, "effective_density_of_conduction_states_at_300_K_per_cm3": 3.3e+20, "conduction_bottom_at": "near k = (0.46, 0, 0.5)", "distance_to_the_next_conduction_band_eV": 0.0, "hole_mass_mₑ": 3.8, "hole_masses_by_direction_mₑ": {"in the ab plane": 9.0, "along c": 1.8}, "hole_density_of_states_mass_mₑ": 13, "effective_density_of_valence_states_at_300_K_per_cm3": 1.2e+21, "valence_top_at": "near k = (0.21, 0, 0.5)", "distance_to_the_next_valence_band_eV": 0.0}, "structure": {"cell": {"a": 5.261, "c": 8.991}, "sites": [["Cd", "2a", 0, 0, 0], ["Mo", "2c", 0, 0.5, 0.3155], ["Te", "2c", 0, 0.5, 0.7383], ["O", "4e", 0.1821, 0.6821, 0.4321], ["O", "4e", 0.2823, 0.7823, 0.7869], ["O", "4e", 0.306, 0.806, 0.1258]], "relaxed_in": "r²SCAN+rVV10", "starting_structure": "a measured one from the Crystallography Open Database"}, "ground_state": {"method": "r²SCAN+rVV10", "program": "dft", "energy_above_hull_meV_per_atom": 9, "magnetic_order": "none"}, "notes_on_the_results": {"notes": ["HSE06 puts the valence top at A, so the holes' masses may differ from these."]}, "run_times": {"this_property": ["r²SCAN+rVV10 single point with band energies, 6 runs (18 atoms, 36 k-points): from 10 s (bands at 30 k-points) to 34 s (bands at 320 k-points) on 16 vCPUs (AMD EPYC), summing to 2.2 min.", "r²SCAN+rVV10 single point with band energies (18 atoms, 36 k-points, bands at 2 k-points): 12 s on 4 vCPUs (AMD EPYC).", "BoltzTraP2, band interpolation and Boltzmann transport (18 atoms, 7 bands, 508 irreducible k-points): 18 s on 4 vCPUs (AMD EPYC).", "Together these used 38 vCPU-minutes."]}}